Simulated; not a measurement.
{"formula": "CdNpBr6", "space_group": "C2/m", "property": "magnetic ground state among collinear orders", "method": {"name": "r²SCAN+rVV10", "program": "our DFT code", "known_error": "On compounds of Ce, Yb and the actinides in our tests, it told rightly whether a magnet has a net moment or is an antiferromagnet in 29 of 41, and gave moments to 30 of 43 that have no magnetic order."}, "notes": ["The moments are spins alone, and a site's is that within a sphere whose radius is about 0.4 of its atom's shortest bond.", "The values with spin–orbit coupling rest on a further run, with no atom moved and the spins started along c. All the others leave it out. A small change in an actinide's spin doesn't show that the coupling matters little.", "A partly filled 5f shell has several states in r²SCAN, and a calculation can end in one that is up to 0.1 eV per atom above the lowest, with another gap and another ranking of the magnetic orders.", "The moments on neptunium are the spins alone, without the orbital moment, which opposes the spin and is usually as large or larger. The real moments on neptunium, and their order, may be quite different, or they may vanish.", "The fillings of the 5f orbitals in these states weren't compared, so some of the difference between them may not be a coupling of the spins.", "r²SCAN puts the filled 5f levels of neptunium too high and the empty ones too low, so the real gap may be much wider than r²SCAN's, as it was by 1.5 to 2 eV in our tests of three dioxides."], "caution": "Some of these results are doubtful; see the notes after them.", "values": {"magnetic_order": "antiferromagnetic", "kind_of_order_is_decided_in_this_method": true, "net_moment_μB_per_formula_unit": 0.0, "site_moments_μB": {"Np": [2.96, -2.96]}, "with_spin_orbit": {"sizes_of_spin_moments_μB": {"Np": 2.81}}, "without_it_on_the_same_k_points": {"sizes_of_spin_moments_μB": {"Np": 2.96}}, "list_of_orders": [{"order": "the ground state's order (spins opposed in half of the Np–Np pairs at 6.76 Å, all at 6.80 Å and none at 6.88 Å)", "energy_meV_per_magnetic_atom": -144}, {"order": "spins opposed in half of the Np–Np pairs at 6.76 Å, all at 6.80 Å and all at 6.88 Å", "energy_meV_per_magnetic_atom": -144}, {"order": "spins opposed in all of the Np–Np pairs at 6.76 Å, none at 6.80 Å and none at 6.88 Å", "energy_meV_per_magnetic_atom": -0.1}, {"order": "parallel spins", "energy_meV_per_magnetic_atom": 0}]}, "structure": {"cell": {"a": 6.828, "b": 11.71, "c": 6.827, "beta": 109.44}, "sites": [["Cd", "2a", 0, 0, 0], ["Np", "2d", 0, 0.5, 0.5], ["Br", "4i", 0.2548, 0, 0.7444], ["Br", "8j", 0.2466, 0.1656, 0.2461]], "relaxed_in": "r²SCAN+rVV10", "starting_structure": "a calculated one from the Alexandria database"}, "ground_state": {"method": "r²SCAN+rVV10", "program": "our DFT code", "energy_above_hull_meV_per_atom": 20}, "repeats": [{"of": "relaxation and ground state", "report": ["VASP relaxed CdNpBr₆ again in r²SCAN+rVV10, from our DFT code's structure but with its own starting spins, with VASP's own PAW files and energies of the elements. Our DFT code's values are in brackets.", "It has space group C2/m, with a = 6.836 Å (6.828 Å), b = 11.687 Å (11.710 Å), c = 6.839 Å (6.827 Å), β = 109.09° (109.44°), and no atom shifted by more than 0.020 Å within the cell.", "Formation energy: −1.364 eV per atom (−1.373).", "Volume: 32.27 Å³ per atom (32.17).", "Gap: 0.98 eV (1.53).", "Net moment: 3.00 μB per formula unit (0.00).", "Largest site moment: 2.95 μB (2.96).", "Magnetism: undecided, since the lowest states are too close to rank with confidence. One has opposed spins and no net moment, and the results here are for another, which is ferromagnetic, with a net moment of 3.00 μB per formula unit (μ₀M = 0.135 T). The moments within atomic spheres, whose radii are about 0.4 of each atom's shortest bond and so grow with it, are Np 2.95, Br2 −0.03 μB.", "This is the lowest state found from eight collinear starts. On the structure relaxed from parallel spins, rougher runs with fewer k-points give the states these energies in meV per Np, by the share of Np–Np pairs that are opposed: parallel, 0; all at 6.77 Å and none at 6.84 Å, +0.2; all at 6.77 Å and half at 6.84 Å, +0.3; none at 6.77 Å and half at 6.84 Å, +0.8. With each relaxed and with the full k-points, the best other state lies 0.3 meV per Np higher. The gap depends on the order: in r²SCAN+rVV10 and on the same k-points, the other state, with opposed spins and no net moment, has a gap that is 0.07 eV wider. In the rougher runs, an opposed order at +0.8 meV per Np has a gap in r²SCAN+rVV10 that is 0.13 eV wider than parallel spins'. The list leaves out further states, from +0.8 up."], "run_times": {"this_calculation": ["VASP, r²SCAN+rVV10 single point, 13 runs (light settings): from 4.1 min (8 atoms, 3×3×3 k-mesh, spin-polarised) to 19 min (16 atoms, 12 k-points, spin-polarised) on 4 vCPUs, summing to 1.9 h.", "VASP, r²SCAN+rVV10 single point (32 atoms, 6 k-points, spin-polarised, light settings): 12 min on 16 vCPUs (AMD EPYC).", "The learned potential PET-OMat, finite-difference Hessian to precondition DFT's relaxation, 5 runs: from 6 s (8 atoms) to 16 s (32 atoms) on 4 vCPUs (AMD EPYC), summing to 55 s.", "VASP, r²SCAN+rVV10 relaxation, 3 runs (8 atoms, spin-polarised): from 13 min (84 k-points, 3 steps) to 14 min (96 k-points, 3 steps) on 16 vCPUs, summing to 40 min.", "VASP, r²SCAN+rVV10 relaxation, 2 runs (spin-polarised, 3 steps): 19 min (16 atoms, 48 k-points) and 1.8 h (32 atoms, 24 k-points) on 32 vCPUs.", "VASP, r²SCAN+rVV10 single point with band energies (8 atoms, 96 k-points, bands at 167 k-points, spin-polarised): 10 min on 16 vCPUs (AMD EPYC).", "Together these used 93 vCPU-hours."]}}], "notes_on_the_results": {"notes": ["By their coarse meshes of k-points, the list's energies can be several meV off.", "Spins are opposed in half of the Np–Np pairs at 6.78 Å and in half at 6.83 Å. The spins form alternating (110) layers, 5.6 Å apart. With its spins parallel, the net moment is 3.00 μB per formula unit, which counts the spin outside the spheres too.", "This is the lowest state found from 11 collinear starts. The list's distances and energies, per Np, are from rougher runs with fewer k-points, on the structure relaxed from parallel spins. With the two compared states relaxed and with the full k-points, this state lies 147 meV per Np below parallel spins. The list leaves out further states, from +0.7 up."]}}